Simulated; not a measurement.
{"formula": "Ni2CoTe3", "space_group": "P2_1/m", "property": "electric field gradients and quadrupole couplings", "method": {"name": "r²SCAN+rVV10", "program": "our DFT code", "known_error": "In our tests on 74 crystals, none a known magnet or with a U, 83 quadrupole couplings lay typically 10% from the measured ones, but small ones can be far off, and in four salts with nearly degenerate d orbitals Fe's Mössbauer splittings were mostly 1.6 to 3 times too large."}, "notes": ["The gradients are for atoms at rest. Vzz is the tensor's principal value of largest size. A coupling is the size of eQVzz/h, for the isotope's tabulated quadrupole moment Q (Stone, IAEA, INDC(NDS)-0833, 2021). A site's number counts its element's sites in the structure's order.", "Spin–orbit coupling is left out, which can move the gradients at and beside Te. In our tests it moved some heavy elements' by next to nothing, and Bi's in Bi₂Se₃ by over half.", "The gradients are those of the magnetic state, whose order, uneven filling of the orbitals or slight distortion can give a site a gradient or an asymmetry that the structure's symmetry forbids. Where it makes a site's atoms differ, the largest is given. An NQR line leaves out the hyperfine field of that order, which would split it.", "The remaining notes are on the crystal's structure and ground state.", "r²SCAN+rVV10 can give a metal moments that are too large, or that the real one lacks, and can choose the wrong order."], "caution": "Some of these results are doubtful; see the notes after them.", "values": {"sites": {"Ni1": {"Vzz_1e21_V_per_m2": 2.46, "asymmetry": 0.01, "isotope": "61Ni", "quadrupole_coupling_size_MHz": 9.64, "highest_NQR_line_MHz": 4.82}, "Ni2": {"Vzz_1e21_V_per_m2": -1.07, "asymmetry": 0.86, "isotope": "61Ni", "quadrupole_coupling_size_MHz": 4.2, "highest_NQR_line_MHz": 2.34}, "Co": {"Vzz_1e21_V_per_m2": 1.7, "asymmetry": 0.89, "Vzz_axis": "towards a neighbouring Te", "isotope": "59Co", "quadrupole_coupling_size_MHz": 17.2, "highest_NQR_line_MHz": 3.38}, "Te1": {"Vzz_1e21_V_per_m2": -19.9, "asymmetry": 0.36}, "Te2": {"Vzz_1e21_V_per_m2": -11.2, "asymmetry": 0.2}, "Te3": {"Vzz_1e21_V_per_m2": -17.0, "asymmetry": 0.32}}}, "structure": {"cell": {"a": 7.295, "b": 3.675, "c": 9.727, "beta": 106.89}, "sites": [["Ni", "2e", 0.0458, 0.25, 0.43], ["Ni", "2e", 0.5952, 0.25, 0.089], ["Co", "2e", 0.2125, 0.25, 0.7081], ["Te", "2e", 0.5746, 0.25, 0.8269], ["Te", "2e", 0.722, 0.25, 0.4854], ["Te", "2e", 0.9491, 0.25, 0.1686]], "relaxed_in": "r²SCAN+rVV10", "starting_structure": "a calculated one from the Alexandria database"}, "ground_state": {"method": "r²SCAN+rVV10", "program": "our DFT code", "energy_above_hull_meV_per_atom": 88, "magnetic_order": "ferromagnetic"}, "notes_on_the_results": {"notes": ["By Löwdin's projections, Co's d orbitals hold 7.83 electrons, and dxy + dx²−y² − (dxz + dyz)/2 − dz² is +0.07, with z along the axis of Vzz. These counts move charge from anions to cations, so they compare only between sites with like neighbours, and to about 0.03 electron. A positive imbalance makes Vzz more positive, but uneven p orbitals, which aren't counted, often outweigh it.", "The gradient at Ni1 and Ni2 is less sure than the known error says. In our repeats of gradients over 0.3 × 10²¹ V/m² that passed our other checks, our DFT code's and VASP's sizes differed by over a quarter at 17 of 48 sites of Ni and 12 of 44 of Ir, against 4% of all others.", "At Ni1, Ni2, Te1, Te2 and Te3, a coarser mesh of k-points may change the gradient by up to a quarter, or by 0.04 × 10²¹ V/m² where it is small.", "Where the asymmetry is near 1, Vzz's sign and axis say little."]}, "run_times": {"this_property": ["Our DFT code, r²SCAN+rVV10 single point with electric field gradients, 2 runs (12 atoms, spin-polarised): 2.2 min (336 k-points) and 7.2 min (770 k-points) on 16 vCPUs (Intel Xeon).", "Our DFT code, r²SCAN+rVV10 single point (12 atoms, 336 k-points, spin-polarised): 2.5 min on 16 vCPUs (Intel Xeon).", "Together these used 3.2 vCPU-hours."]}}